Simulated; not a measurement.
{"formula": "Li2ZnCoF6", "space_group": "R3", "property": "effective masses", "method": {"name": "r²SCAN+U without spin–orbit coupling or phonons, as the bare bands' conductivity masses, averaged over each edge's carriers at 300 K", "program": "The DFT code and BoltzTraP2 26.3.1"}, "notes": ["A carrier's mass is the harmonic mean over directions.", "The distance to the next band is the least at one k-point, among the states within 0.1 eV of the edge.", "A density-of-states mass is that of one band with both spins which would hold as many carriers.", "The moments are held in their order, which a real crystal may have lost at 300 K. Another order, even of nearly the same energy, can halve or double a heavy mass.", "Values are capped at 50 mₑ. A heavier mass is only rough, and the interpolation's noise can make it far too light.", "These masses can depend strongly on the U, and with the same U two codes differed by a quarter in one of our tests. Real carriers in such a crystal may hop as small polarons, which are left out.", "Coordinates of k are in the reciprocal axes of the conventional cell.", "The remaining notes are on the crystal's structure and ground state.", "In our tests on five chlorides and bromides, the gap in r²SCAN with a U was up to 1.5 eV too narrow. We have tested no fluoride, whose gap may be several eV too narrow.", "r²SCAN+U can choose the wrong magnetic order, or give one to a crystal that really has none."], "caution": "Some of these results are doubtful; see the notes after them.", "structure": {"cell": {"a": 5.084, "c": 13.759}, "sites": [["Li", "3a", 0, 0, 0], ["Li", "3a", 0, 0, 0.4972], ["Zn", "3a", 0, 0, 0.2065], ["Co", "3a", 0, 0, 0.706], ["F", "9b", 0.0238, 0.3624, 0.7735], ["F", "9b", 0.0229, 0.6654, 0.2737]], "relaxed_in": "r²SCAN+U (U = 2.3 eV on Co)", "starting_structure": "a calculated one from the Alexandria database"}, "values": {"electron_mass_mₑ": "over 50", "electron_masses_by_direction_mₑ": {"in the ab plane": "over 50", "along c": "over 50"}, "electron_density_of_states_mass_mₑ": 49, "effective_density_of_conduction_states_at_300_K_per_cm3": 8.6e+21, "conduction_bottom_at": "zone-boundary point k = (0, 0, 1.5)", "distance_to_the_next_conduction_band_of_its_spin_eV": 0.51, "distance_to_the_conduction_bottom_of_the_other_spin_eV": 0.32, "hole_mass_mₑ": 24, "hole_masses_by_direction_mₑ": {"in the ab plane": 25, "along c": 22}, "hole_density_of_states_mass_mₑ": 21, "effective_density_of_valence_states_at_300_K_per_cm3": 2.3e+21, "valence_top_at": "near k = (0, 0, 0.63)", "distance_to_the_next_valence_band_of_its_spin_eV": 0.0, "distance_to_the_valence_top_of_the_other_spin_eV": 0.69}, "ground_state": {"method": "r²SCAN+U", "program": "dft", "energy_above_hull_meV_per_atom": 13, "magnetic_order": "ferromagnetic", "kind_of_order_is_decided_in_this_method": false}, "notes_on_the_results": {"notes": ["The conduction band comes within 0.02 eV of its bottom at a point near k = (0, 0, 0.63) too.", "Electrons, whose edge lies at the zone-boundary point k = (0, 0, 1.5): 3800 mₑ in the ab plane and 9100 along c, with a harmonic mean of 4700. Their band comes within 0.02 eV of that edge at a point near k = (0, 0, 0.63), where the gap counts as direct. Their density-of-states mass, that of one band with both spins which would hold as many carriers as all their valleys do, is 49.1 mₑ. At the edge's own wavevector, the next band of its spin lies 1.12 eV higher. Among the states within 0.1 eV of the edge, that vertical distance falls to about 0.51 eV. The other spin's edge lies about 0.32 eV higher.", "HSE06 puts the conduction bottom near k = (0.28, 0.33, 0.52), so the electrons' masses may differ from these.", "The remaining notes are on the crystal's structure and ground state.", "The magnetic order is undecided, since the lowest states are too close to rank with confidence."], "on_the_method": {"known_error": "We have no test on magnets or on bands as narrow as its electrons' and holes', whose masses depend strongly on the functional and the U, and whose real carriers often hop as small polarons."}}, "run_times": {"this_property": ["r²SCAN+U single point with band energies, 6 runs (10 atoms, 8×8×8 k-mesh, spin-polarised): from 9 s (bands at 2 k-points) to 48 s (bands at 320 k-points) on 16 vCPUs, summing to 2.2 min.", "BoltzTraP2, band interpolation and Boltzmann transport (10 atoms, 4 bands, 129 irreducible k-points): 6 s on 4 vCPUs (Intel Xeon).", "Together these used 36 vCPU-minutes."]}}